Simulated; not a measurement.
{"material": "amorphous SiO₂/largely crystalline HfO₂ with an oxide layer of 50% Al and 50% Sn", "family": "dipole layers between amorphous silica and largely crystalline hafnia", "design": {"dopant": "Al", "codopant": "Sn", "share": 50}, "added_cations_1e14_per_cm2": {"Al": 3.63, "Sn": 3.63}, "method": "Learned potentials made this structure. NEP89 quenched the two films, and PET-MAD relaxed them, and then, with every mass set to 25 u, melted the middle of the stack at 5000 K, held it at 3200 K for 4.5 ps, cooled it to 1400 K in 9 ps and then to 100 K, and relaxed it. r²SCAN at 500 eV (PAW, Γ point, dipole correction) then relaxed it for up to 12 steps, towards 0.12 eV/Å. Atoms tagged 0 stayed where the potentials put them, and those tagged 2 moved as one body. The undoped stacks' and crystalline oxides' values were calculated beforehand in the DFT code, with the same PAW files. A threshold shift is the vacuum step of a blank, which is the same stack with a layer of HfO₂, less this stack's.", "check_against_measurements": "This method missed its check: for six elements, differences between mean shifts were 0.32 V off, where 0.25 was allowed and predicting no change gives 0.44. That supports a large change's direction, and not its size. The other quantities are unchecked. Measured with Al alone, in other stacks: +40 mV for each 10¹⁴/cm² (Suarez-Segovia et al., IEEE Electron Device Letters), and +0.12 V for 0.56 nm of its oxide (Zheng et al., IEEE Transactions on Electron Devices, 2022). No measured shift was compared for Sn.", "limits": "There is no silicon channel, gate metal or fixed charge, and the layer was put at the interface by hand. The potentials have no explicit long-range electrostatics. PET-MAD's energies favour large dipoles more than r²SCAN's do, so it probably exaggerates differences between layers. The slab's free faces can set its gap. The melt's height is fixed by an assumed volume for each oxide, which the added thickness mostly repeats.", "note": "This is one small glass. Its step scatters from glass to glass by 0.6 to 1.2 V, depending on the layer, so only the mean of many is a prediction. A state's shares are as the DFT code divides it among the atoms, and another division would give other shares.", "zero_of_the_shifts": "The blank only adds HfO₂ to HfO₂, which should shift nothing, yet its vacuum step lies 0.26 ± 0.05 V from that of the stack with no layer, for an unknown cause. So the zero of these shifts is unsure by about that much, and those from the blank were mostly more negative than the measured ones.", "threshold_shift_of_all_cells_V": {"mean": 0.034, "standard_error": 0.079, "cells": 118, "mean_from_the_stack_with_no_layer": 0.298}, "r2SCAN": {"vacuum_step_hafnia_less_silica_eV": -0.761, "slab_gap_eV": 3.5, "highest_filled_state_shares": {"O": 0.95, "Si": 0.0, "Hf": 0.05, "Sn": 0.0, "Al": 0.0}, "lowest_empty_state_shares": {"O": 0.58, "Si": 0.04, "Hf": 0.06, "Sn": 0.29, "Al": 0.03}, "threshold_shift_V": -0.628, "largest_force_left_eV_per_angstrom": 0.343, "dopants": {"Al": {"effective_coordination_number": 4.15, "oxygen_bond_angstrom": 1.79, "share_of_its_oxygens_on_Si": 0.47, "share_of_its_oxygens_on_Hf": 0.47}, "Sn": {"effective_coordination_number": 4.85, "oxygen_bond_angstrom": 2.022, "share_of_its_oxygens_on_Si": 0.45, "share_of_its_oxygens_on_Hf": 0.35}}, "Si_O_Si_bridges": 40, "oxygens_on_one_Si": 17, "O_O_bonds": 0}, "structure_from_the_learned_potentials": {"cell_angstrom": [10.5, 10.5, 29.0], "elements": "O O O Si O O Si Si O O O O O O Si O O Si Si O O O Si O O Si Si Si Si O O O Si Si O O O O O O O O O Si O Si O O O O O O Si Si Si O Si O Si O Si O O Si O Si Si O O O O O O O Hf O O O Hf O O O Hf O O O O Hf Hf Hf O Hf Hf Hf O Hf Hf O Hf O Hf Hf O O O Hf Hf O O O O O Hf O O O Hf O O O Hf Hf O Hf O Hf Hf O O O O O O O O O Hf O O O O O O O O Sn O O O Al Sn O Sn O O Al O O Sn O Al O O Al O O", "tags": "0010101110110011100001100000111101010111100011001100110001111111000011002121222112111212221121211121112122122111121222122221211111122211222212121111111111111111111111", "positions_angstrom": [[1.993, 1.491, 8.926], [4.124, 2.274, 7.529], [10.288, 5.224, 11.884], [9.264, 4.665, 6.005], [8.737, 8.938, 10.021], [5.684, 2.677, 5.498], [4.692, 9.937, 9.645], [2.525, 3.608, 11.198], [5.415, 1.201, 12.791], [8.797, 4.752, 7.56], [5.508, 6.287, 11.0], [0.676, 5.641, 9.551], [2.145, 7.383, 7.989], [10.11, 0.345, 8.682], [6.308, 4.859, 10.851], [9.516, 7.736, 12.226], [3.411, 3.574, 9.803], [0.971, 0.713, 7.919], [4.201, 2.12, 5.923], [4.209, 0.537, 5.561], [8.827, 8.846, 6.015], [3.329, 2.36, 11.984], [8.676, 10.362, 9.26], [0.707, 1.694, 6.636], [6.186, 9.282, 5.994], [2.077, 8.446, 6.757], [9.853, 7.606, 6.324], [4.667, 9.713, 6.382], [2.956, 8.965, 11.894], [6.77, 7.861, 12.862], [7.635, 5.091, 11.693], [6.648, 4.589, 9.271], [0.854, 7.152, 8.954], [8.974, 0.759, 11.899], [7.365, 2.613, 7.629], [2.539, 4.944, 12.053], [4.688, 10.034, 7.971], [3.305, 9.382, 10.332], [8.685, 6.504, 14.697], [0.688, 8.252, 10.103], [2.733, 10.288, 12.772], [10.065, 7.369, 7.951], [2.804, 2.816, 5.35], [7.881, 3.848, 8.546], [4.947, 0.985, 10.195], [4.9, 2.009, 11.464], [1.689, 9.894, 7.361], [1.978, 3.761, 7.627], [8.267, 0.96, 10.41], [1.945, 7.757, 12.136], [3.549, 8.567, 6.081], [7.71, 10.076, 8.018], [0.443, 8.663, 18.862], [1.049, 7.808, 15.034], [2.926, 2.761, 8.496], [8.186, 3.61, 5.332], [1.425, 3.113, 6.242], [5.785, 8.897, 10.361], [9.969, 8.739, 11.063], [10.245, 10.242, 11.662], [5.752, 7.798, 11.608], [5.622, 3.45, 11.342], [4.379, 8.237, 12.495], [10.402, 4.45, 10.398], [9.304, 6.249, 5.588], [7.235, 2.443, 6.006], [7.643, 9.903, 6.407], [7.726, 0.898, 5.716], [9.09, 3.739, 9.737], [1.002, 3.285, 10.716], [0.268, 4.088, 5.672], [0.856, 7.983, 5.773], [8.317, 4.76, 23.616], [9.712, 8.254, 20.011], [1.773, 3.007, 23.24], [6.509, 6.032, 18.927], [8.315, 1.261, 23.611], [0.301, 10.008, 21.854], [9.688, 8.257, 22.141], [4.048, 1.34, 20.011], [1.525, 9.798, 19.23], [0.299, 3.009, 21.852], [3.652, 4.431, 15.941], [4.878, 10.126, 14.709], [9.328, 4.865, 20.041], [3.024, 10.015, 21.656], [4.125, 8.138, 19.939], [1.774, 10.008, 23.242], [1.774, 6.507, 23.235], [7.024, 6.508, 23.244], [1.554, 1.925, 18.374], [2.798, 2.985, 19.46], [4.44, 8.26, 22.138], [3.404, 10.054, 19.502], [3.068, 8.26, 23.608], [4.409, 7.93, 14.695], [8.411, 6.593, 19.364], [7.38, 0.407, 17.945], [7.02, 3.007, 23.24], [6.536, 1.393, 15.35], [9.021, 3.114, 19.17], [6.201, 10.214, 16.572], [0.625, 1.259, 23.668], [10.414, 8.877, 14.615], [3.068, 4.757, 23.606], [9.687, 1.258, 22.14], [10.279, 5.429, 16.196], [5.876, 8.262, 23.668], [5.55, 3.007, 21.85], [2.316, 1.362, 15.515], [4.716, 9.777, 17.987], [3.864, 3.382, 17.785], [5.614, 4.306, 18.415], [3.026, 6.51, 21.652], [7.186, 8.404, 19.107], [5.552, 6.51, 21.854], [4.435, 1.257, 22.14], [0.627, 4.761, 23.666], [9.924, 3.597, 17.443], [8.275, 10.008, 21.657], [7.023, 10.008, 23.24], [9.686, 4.758, 22.141], [8.318, 8.258, 23.614], [5.396, 7.693, 18.325], [0.627, 8.255, 23.667], [2.76, 6.181, 19.553], [8.483, 10.041, 19.276], [7.932, 10.406, 12.852], [1.665, 4.6, 19.575], [9.402, 1.27, 19.943], [4.297, 4.622, 20.036], [8.274, 6.508, 21.658], [0.302, 6.508, 21.846], [5.875, 4.758, 23.665], [2.576, 8.416, 15.036], [1.647, 4.23, 16.174], [4.439, 4.758, 22.136], [5.874, 1.258, 23.667], [3.021, 3.004, 21.653], [3.066, 1.26, 23.616], [5.604, 8.083, 16.362], [8.272, 3.012, 21.656], [9.858, 9.435, 17.941], [5.554, 10.009, 21.848], [1.314, 7.324, 18.923], [3.525, 1.103, 14.039], [0.74, 7.142, 16.478], [9.334, 2.103, 12.668], [4.084, 6.023, 14.875], [1.337, 6.148, 12.507], [8.7, 5.124, 13.283], [7.57, 3.515, 14.175], [0.871, 2.294, 16.548], [0.952, 6.384, 14.185], [5.799, 4.272, 16.386], [6.519, 0.237, 13.908], [4.03, 6.169, 17.912], [7.128, 3.177, 18.822], [8.597, 8.414, 13.901], [4.379, 2.993, 14.653], [9.159, 2.559, 14.358], [9.038, 6.152, 17.618], [7.381, 9.502, 15.077], [6.15, 3.098, 15.112], [9.958, 4.148, 14.528], [9.853, 1.56, 15.559]]}, "structure_after_r2SCAN": {"cell_angstrom": [10.5, 10.5, 29.0], "elements": "O O O Si O O Si Si O O O O O O Si O O Si Si O O O Si O O Si Si Si Si O O O Si Si O O O O O O O O O Si O Si O O O O O O Si Si Si O Si O Si O Si O O Si O Si Si O O O O O O O Hf O O O Hf O O O Hf O O O O Hf Hf Hf O Hf Hf Hf O Hf Hf O Hf O Hf Hf O O O Hf Hf O O O O O Hf O O O Hf O O O Hf Hf O Hf O Hf Hf O O O O O O O O O Hf O O O O O O O O Sn O O O Al Sn O Sn O O Al O O Sn O Al O O Al O O", "tags": "0010101110110011100001100000111101010111100011001100110001111111000011002121222112111212221121211121112122122111121222122221211111122211222212121111111111111111111111", "positions_angstrom": [[1.993, 1.491, 8.926], [4.124, 2.274, 7.529], [10.266, 5.143, 11.923], [9.264, 4.665, 6.005], [8.742, 8.933, 9.997], [5.684, 2.677, 5.498], [4.668, 9.895, 9.611], [2.513, 3.546, 11.192], [5.445, 1.097, 12.697], [8.797, 4.752, 7.56], [5.469, 6.238, 10.908], [0.654, 5.657, 9.59], [2.145, 7.383, 7.989], [10.11, 0.345, 8.682], [6.274, 4.817, 10.808], [9.559, 7.7, 12.136], [3.404, 3.58, 9.801], [0.971, 0.713, 7.919], [4.201, 2.12, 5.923], [4.209, 0.537, 5.561], [8.827, 8.846, 6.015], [3.326, 2.279, 11.928], [8.678, 10.359, 9.245], [0.707, 1.694, 6.636], [6.186, 9.282, 5.994], [2.077, 8.446, 6.757], [9.853, 7.606, 6.324], [4.667, 9.713, 6.382], [2.918, 8.842, 11.8], [6.745, 7.878, 12.738], [7.58, 5.078, 11.673], [6.631, 4.576, 9.235], [0.854, 7.152, 8.954], [9.02, 0.762, 11.836], [7.365, 2.613, 7.629], [2.502, 4.843, 12.104], [4.688, 10.034, 7.971], [3.286, 9.282, 10.249], [8.571, 6.42, 14.533], [0.726, 8.292, 10.064], [2.719, 10.176, 12.655], [10.065, 7.369, 7.951], [2.804, 2.816, 5.35], [7.881, 3.848, 8.546], [4.909, 0.942, 10.143], [4.899, 1.952, 11.413], [1.689, 9.894, 7.361], [1.978, 3.761, 7.627], [8.262, 0.962, 10.377], [1.918, 7.631, 12.118], [3.549, 8.567, 6.081], [7.71, 10.076, 8.018], [0.478, 7.897, 18.105], [1.07, 7.766, 14.998], [2.926, 2.761, 8.496], [8.186, 3.61, 5.332], [1.425, 3.113, 6.242], [5.785, 8.864, 10.275], [9.992, 8.743, 11.012], [10.28, 10.241, 11.594], [5.739, 7.751, 11.491], [5.617, 3.394, 11.297], [4.347, 8.121, 12.353], [10.396, 4.434, 10.406], [9.304, 6.249, 5.588], [7.235, 2.443, 6.006], [7.643, 9.903, 6.407], [7.726, 0.898, 5.716], [9.078, 3.739, 9.741], [0.993, 3.259, 10.677], [0.268, 4.088, 5.672], [0.856, 7.983, 5.773], [8.421, 4.201, 23.307], [9.758, 7.699, 19.654], [1.877, 2.448, 22.931], [6.569, 5.549, 18.61], [8.419, 0.702, 23.303], [0.406, 9.449, 21.546], [9.792, 7.698, 21.833], [4.102, 0.761, 19.715], [1.667, 8.978, 18.461], [0.404, 2.45, 21.544], [3.776, 4.328, 15.84], [4.912, 9.922, 14.53], [9.398, 4.342, 19.754], [3.128, 9.456, 21.348], [4.158, 7.58, 19.62], [1.878, 9.449, 22.934], [1.878, 5.948, 22.927], [7.128, 5.949, 22.935], [1.621, 1.394, 18.169], [2.971, 2.427, 19.17], [4.544, 7.701, 21.83], [3.369, 9.473, 19.191], [3.172, 7.701, 23.3], [4.441, 7.746, 14.51], [8.454, 6.107, 19.166], [7.397, -0.04, 17.85], [7.124, 2.448, 22.932], [6.526, 1.194, 15.286], [9.164, 2.577, 18.941], [6.214, 9.945, 16.453], [0.729, 0.7, 23.36], [10.436, 8.771, 14.506], [3.172, 4.198, 23.298], [9.792, 0.699, 21.832], [10.522, 5.125, 16.153], [5.981, 7.703, 23.36], [5.654, 2.448, 21.542], [2.358, 0.992, 15.369], [4.756, 9.305, 17.781], [4.032, 2.872, 17.497], [5.765, 3.784, 18.176], [3.13, 5.951, 21.344], [7.199, 7.899, 18.909], [5.656, 5.951, 21.545], [4.539, 0.698, 21.832], [0.731, 4.202, 23.357], [10.115, 3.276, 17.274], [8.38, 9.449, 21.349], [7.127, 9.449, 22.932], [9.79, 4.2, 21.832], [8.422, 7.699, 23.305], [5.487, 7.235, 18.044], [0.731, 7.696, 23.358], [2.801, 5.632, 19.292], [8.588, 9.488, 19.058], [8.003, 10.427, 12.812], [1.807, 3.998, 19.379], [9.547, 0.72, 19.666], [4.435, 4.099, 19.736], [8.378, 5.949, 21.349], [0.406, 5.948, 21.538], [5.98, 4.199, 23.357], [2.621, 8.259, 14.97], [1.797, 3.962, 16.047], [4.543, 4.199, 21.828], [5.978, 0.698, 23.358], [3.125, 2.445, 21.345], [3.17, 0.701, 23.308], [5.691, 7.775, 16.109], [8.376, 2.453, 21.348], [9.769, 8.898, 17.595], [5.658, 9.45, 21.539], [1.196, 6.513, 18.718], [3.591, 0.932, 13.914], [0.759, 7.188, 16.516], [9.452, 2.115, 12.553], [4.1, 5.842, 14.623], [1.31, 6.046, 12.559], [8.64, 4.955, 13.261], [7.598, 3.284, 14.031], [0.985, 1.958, 16.384], [0.952, 6.26, 14.285], [5.898, 4.075, 16.177], [6.546, 0.081, 13.808], [4.036, 5.691, 17.564], [7.305, 2.667, 18.468], [8.611, 8.288, 13.797], [4.399, 2.798, 14.518], [9.214, 2.404, 14.265], [9.174, 5.803, 17.4], [7.416, 9.35, 14.948], [6.156, 2.866, 14.939], [9.934, 4.03, 14.529], [9.929, 1.331, 15.37]]}, "run_times": ["melt and quench of 2 cells with the learned potential PET-MAD, 64 runs (166 atoms): 2,218 to 4,771 s each on 4 vCPUs (AMD EPYC, Intel Xeon).", "r²SCAN relaxation, 128 runs (166 atoms): 93 to 1,556 s each on 16 vCPUs (AMD EPYC, Intel Xeon).", "HSE06 single point, 4 runs (166 atoms): 420 to 564 s each on 16 vCPUs (AMD EPYC)."]}